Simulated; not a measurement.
{"formula": "Tl3AsSe3", "space_group": "R3m", "property": "the gap and the moments in a hybrid functional", "method": {"name": "a hybrid functional, starting from the crystal as relaxed in r²SCAN+rVV10", "program": "dft", "settings": {"hybrid": "PBE0"}, "run_in": "PBE0", "as_run": ["The DFT code calculated the crystal as relaxed in r²SCAN+rVV10, with no atom moved, in PBE0, which has 25% exact exchange at every range, with the rest of exchange and correlation from PBE."], "in_general": "Bands and any moments are made self-consistent in the hybrid from the ground state's magnetic order, with atoms held and without spin–orbit coupling. The less a crystal screens, the more exact exchange it needs. In our tests against 125 nonmagnetic solids' measured gaps, HSE06 was mostly nearer where PBE0 gave under 5 eV, which averaged 0.5 too wide. PBE0 was nearer above. Beyond 6.5 eV both fell short. The DFT code gives the levels and the moments, and our own scripts find the band edges among them.", "caveats": ["Spin–orbit coupling, which is left out, may narrow this gap. In our tests on 202 insulators with thallium, pooled over methods from PBE and r²SCAN to hybrids and G₀W₀, it took 0.15 eV off the gap in the median, and up to 1.0."]}, "notes": ["The DFT code calculated the crystal as relaxed in r²SCAN+rVV10, with no atom moved, in PBE0, which has 25% exact exchange at every range, with the rest of exchange and correlation from PBE."], "values": {"band_gap_by_PBE0_in_eV": 1.62}, "structure": {"cell": {"a": 9.901, "c": 7.114}, "sites": [["Tl", "9b", 0.1288, 0.8712, 0], ["As", "3a", 0, 0, 0.5906], ["Se", "9b", 0.1257, 0.8743, 0.4428]], "relaxed_in": "r²SCAN+rVV10", "starting_structure": "a calculated one from the Materials Project"}, "notes_on_the_results": {"notes": ["Band gap (PBE0): 1.62 eV, direct, at the zone-boundary point k = (0, 1, 0.5). Spin–orbit coupling, which is left out, may narrow this gap. In our tests on 202 insulators with thallium, pooled over methods from PBE and r²SCAN to hybrids and G₀W₀, it took 0.15 eV off the gap in the median, and up to 1.0. r²SCAN+rVV10's own gap is 0.74 eV, and direct. Here k is in the reciprocal axes of the conventional cell."]}, "run_times": {"this_calculation": ["PBE0 single point (7 atoms, 100 k-points): 4.0 min on 16 vCPUs (AMD EPYC).", "PBE0 single point with band energies (7 atoms, 100 k-points, bands at 2 k-points): 7.6 min on 16 vCPUs (Intel Xeon).", "Together these used 3.1 vCPU-hours."]}}